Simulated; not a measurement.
{"formula": "Zr4Rh2N", "space_group": "Fd-3m", "property": "optical response and colour of a metal", "method": {"name": "r²SCAN", "program": "dft", "known_error": "In our tests on 21 metals, its reflectance near 633 nm missed the measured one by 4 percentage points in the median, but by 19 to 28 in copper, TiN and AuAl₂, and in an earlier test by 38 in VN."}, "notes": ["The spectrum is that of independent particles, without local fields or spin–orbit coupling. The free electrons' damping isn't calculated, but taken as 0.1 eV. The transitions between bands are smeared by 0.1 eV, and their lifetimes, which would smooth peaks and dips, are left out.", "A reflectance is a flat surface's at normal incidence, and the colour is that of its mirror reflection in daylight. They and ε are means over polarisations. The film is free-standing and has that mean ε, and the sunlight is AM1.5G. The sphere is far smaller than the wavelength, and a value for a range is a mean over photon energy. The dip is the lowest clear local minimum from 390 to 750 nm, and its place is only rough.", "The lowest plasmon is taken as the first energy at which ε₁ rises through zero with an ε₂ under 2, or under 5 if that zero is sharp. The strongest peak of energy loss can lie far higher. Over 8 eV ε₁ often grazes zero, so the plasmon can be many eV wide, and another zero could have counted. Its energy hasn't been tested against measurement."], "structure": {"origin_choice": 2, "cell": {"a": 12.393}, "sites": [["Zr", "16c", 0, 0, 0], ["Zr", "48f", 0.4421, 0.125, 0.125], ["Rh", "32e", 0.2163, 0.2163, 0.2163], ["N", "16d", 0.5, 0.5, 0.5]], "relaxed_in": "r²SCAN", "starting_structure": "a calculated one from the Materials Project"}, "values": {"unscreened_plasma_energy_of_free_electrons_eV": 2.0, "lowest_plasmon_eV": 12.83, "interband_onset_eV": null, "reflectance_percent": {"450 nm": 47, "550 nm": 45, "633 nm": 52, "650 nm": 53}, "permittivity_at_633_nm": {"ε1": 0.01, "ε2": 18}, "dip_in_reflectance": {"wavelength_nm": 490, "reflectance_percent": 42}, "interband_ε2": {"0.5 eV": 62, "0.75 eV": 59, "1 eV": 45, "1.25 eV": 27, "1.5 eV": 22, "2 eV": 17, "3 eV": 17, "5 eV": 8.5}, "colour_CIELAB": {"L*": 73, "a*": 5, "b*": 0, "C*": 5}, "sunlight_absorbed_by_an_opaque_piece_percent": 45, "daylight_through_a_10_nm_film_percent": 29, "absorption_of_a_small_sphere_in_water_um2_per_um3": {"400 to 700 nm": 13, "700 to 1350 nm": 5.6}, "mean_interband_ε2_from_800_to_2500_nm": 42}, "ground_state": {"method": "r²SCAN", "program": "dft", "energy_above_hull_meV_per_atom": 0, "magnetic_order": "none"}, "notes_on_the_results": {"notes": ["The DFT code found the electrons' ground state again for the spectrum, with its own PAW datasets, at the structure that an earlier build had relaxed. The spectrum's ε₁ includes, at each photon energy, the part from the empty bands above those that are summed, and from the atoms' cores where their datasets allow that.", "The mean ε₁ first rises through zero at 0.49 eV, but with an ε₂ of 66 that is too damped to count as a plasmon. The lowest zero that is sharp, or has little loss, is the plasmon at 12.83 eV.", "Up to 8 eV, the mean ε₂ of the transitions between bands has a local peak of 18 at 3.6 eV. It is already over 1 at 0.3 eV, the lowest energy that is looked at, so no onset is given. A clear window, in which it stays under 1 just above the plasmon, is looked for only where the plasmon lies under 5 eV.", "The absorption of a small sphere of it in water has no strong, clear peak between 0.5 and 5 eV, but rises to 63 μm² per μm³ by 5 eV. The sphere's plasmon needs ε₁ near −3.5 and a small ε₂."]}, "run_times": {"this_property": ["r²SCAN single point with independent-particle optics (28 atoms, 5×5×5 k-mesh, 261 empty bands, k·p interpolation between the k-points): 54 s on 16 vCPUs (Intel Xeon)."]}}